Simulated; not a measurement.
{"formula": "Na2LaBiO4", "space_group": "P2/m", "property": "spin–orbit splittings at the band edges", "method": {"name": "r²SCAN with spin–orbit coupling", "program": "dft", "known_error": "In our tests on 11 semiconductors with no atom heavier than tellurium, r²SCAN's split-off energies were typically 5% under the measured ones (in Carrier and Wei, arXiv:cond-mat/0403409), while its gaps are usually too narrow, and its spin splittings have had only one test against measurement (Sakano et al., arXiv:1205.3005)."}, "notes": ["The bands, and so the gap, were made self-consistent with spin–orbit coupling, with no atom moved.", "The crystal has an inversion, which with time reversal keeps every level twofold, so no band's spins are split.", "Coordinates of k are in the reciprocal axes of the conventional cell.", "The remaining notes are on the crystal's structure and ground state.", "With spin–orbit coupling a gap in r²SCAN is usually too narrow, so it needn't be nearer the real one than the gap without."], "values": {"r²SCAN_gap_without_the_coupling_eV": 2.21, "r²SCAN_gap_with_the_coupling_eV": 1.85, "valence_top_at": "zone-boundary point k = (0, 0.5, 0)", "conduction_bottom_at": "zone-boundary point k = (0, 0, 0.5)", "valence_spin_splitting_meV": 0, "valence_spin_splitting_coefficient_α_eV_Å": 0, "conduction_spin_splitting_meV": 0, "conduction_spin_splitting_coefficient_α_eV_Å": 0}, "structure": {"cell": {"a": 5.941, "b": 3.596, "c": 6.188, "beta": 110.05}, "sites": [["Na", "1a", 0, 0, 0], ["Na", "1f", 0, 0.5, 0.5], ["La", "1e", 0.5, 0.5, 0], ["Bi", "1g", 0.5, 0, 0.5], ["O", "2m", 0.2767, 0, 0.7576], ["O", "2n", 0.2704, 0.5, 0.2585]], "relaxed_in": "r²SCAN", "starting_structure": "a calculated one from the Alexandria database"}, "ground_state": {"method": "r²SCAN", "program": "dft", "energy_above_hull_meV_per_atom": 87, "magnetic_order": "none"}, "notes_on_the_results": {"notes": ["Without the coupling, neither edge is a threefold level that lies clear of the other bands, so no split-off energy is given.", "The remaining notes are on the crystal's structure and ground state.", "Without spin–orbit coupling, a wide gap in r²SCAN of an oxide of Bi is typically within about 10% of the measured edge of absorption."]}, "run_times": {"this_property": ["r²SCAN+SOC single point with band energies (8 atoms, 80 k-points, with a search for the band edges over many further k-points): 9 s on 16 vCPUs (Intel Xeon)."]}}